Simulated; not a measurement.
{"formula": "PdAu2Al6", "space_group": "Immm", "property": "relaxed structure and formation energy", "method": {"name": "r²SCAN", "program": "our DFT code", "known_error": "On alloys and other crystals with few anions or none in our tests, it missed measured formation enthalpies by 0.05 eV per atom and volumes by 1.5% on average. Its competing phases and elements may have used any of our builds. Put on one zero, their energies agreed within 0.13 meV per atom in nine of ten, but about one magnetic run in fifty ended in another state."}, "notes": ["A learned potential took the relaxation's first steps, and DFT finished it. No distortion of lower symmetry was looked for, except any that an order of spins or orbitals brings, so the crystal may be unstable against one.", "The values with spin–orbit coupling rest on a further run, with no atom moved. All the others leave it out. In our tests on six compounds, our DFT code and VASP differed by 0.01 eV per atom on average in the coupling's effect on the formation energy.", "The hull is built from a list of measured and predicted phases of these elements, in the same method. Most of those were relaxed by a learned potential and then loosely by DFT, which in a few left the potential's cell as it was.", "In our tests the cohesive energies of 22 transition metals missed by 0.4 eV per atom on average, and a compound carries its elements' errors in proportion.", "The states at the Fermi level are averaged over about 0.1 eV.", "A label such as Al1 counts that element's sites, in the structure's order.", "The formation energy is relative to fcc Pd (ferromagnetic in r²SCAN, unlike the real metal; the moments lower that metal by about 10 meV per Pd atom), fcc Au and fcc Al.", "Our list of phases has no other structure of this formula, so none was compared."], "structure": {"cell": {"a": 4.224, "b": 5.978, "c": 12.688}, "sites": [["Pd", "2a", 0, 0, 0], ["Au", "4i", 0, 0, 0.3334], ["Al", "4h", 0, 0.2591, 0.5], ["Al", "8l", 0, 0.2452, 0.1632]], "relaxed_in": "r²SCAN", "before_relaxation": {"source": "a calculated one from the Alexandria database", "space_group": "Immm", "cell": {"a": 4.259, "b": 6.048, "c": 12.735}, "sites": [["Pd", "2a", 0, 0, 0], ["Au", "4i", 0, 0, 0.3335], ["Al", "4h", 0, 0.2603, 0.5], ["Al", "8l", 0, 0.2456, 0.1631]]}}, "values": {"formation_energy_eV_per_atom": -0.542, "energy_above_hull_meV_per_atom": 4, "cohesive_energy_eV_per_atom": 4.15, "band_gap_eV": 0.0, "states_at_fermi_level_per_eV_per_atom": 0.32, "unenhanced_sommerfeld_coefficient_mJ_per_K2_per_mol_of_atoms": 0.76, "density_g_per_cm3": 6.86, "volume_Å3_per_atom": 17.8, "magnetic_order": "none", "formation_energy_with_spin_orbit_eV_per_atom": -0.573, "band_gap_with_spin_orbit_eV": 0.0, "states_at_fermi_level_with_spin_orbit_per_eV_per_atom": 0.32, "dimensions_of_bonding": 3, "is_polar": false, "nearest_neighbours_Å": {"Pd–Al": 2.54, "Au–Al": 2.6}, "neighbours": {"Pd": "8 Al (4 at 2.54 and 4 at 2.56 Å) [cube]", "Au": "8 Al (4 at 2.60, 2 at 2.61 and 2 at 2.62 Å) [cube]", "Al1": "2 Pd at 2.56 Å, 2 Au at 2.62 Å and 6 Al (1 at 2.88, 4 at 2.96 and 1 at 3.10 Å)", "Al2": "1 Pd at 2.54 Å, 3 Au (2 at 2.60 and 1 at 2.61 Å) and 6 Al (1 at 2.93, 2 at 2.96 and 3 at 3.05 Å)"}, "lowest_mixture_of_other_formulas": [{"formula": "AuAl2", "space_group": "Fm-3m", "share_of_atoms": 0.667, "formation_energy_eV_per_atom": -0.483, "structure_is_from": "the Materials Project"}, {"formula": "Pd8Al21", "space_group": "I4_1/a", "share_of_atoms": 0.179, "formation_energy_eV_per_atom": -0.556, "structure_is_from": "the Materials Project"}, {"formula": "Pd2Al3", "space_group": "P-3m1", "share_of_atoms": 0.154, "formation_energy_eV_per_atom": -0.804, "structure_is_from": "the Materials Project"}], "energy_above_that_mixture_meV_per_atom": 4}, "notes_on_the_results": {"notes": ["The relaxed crystal is itself among the listed phases, one from Alexandria.", "No lower state came from starting with parallel spins."]}, "run_times": {"relaxation_and_ground_state": ["The learned potential PET-MAD, first guess at the structure, which DFT may not use (9 atoms): 10 s on 4 vCPUs (Intel Xeon).", "Our DFT code, r²SCAN single point, 5 runs (9 atoms): from 8 s (192 k-points, light settings) to 18 s (540 k-points) on 4 vCPUs (AMD EPYC), summing to 63 s.", "Our DFT code, r²SCAN relaxation, 2 runs (9 atoms): 10 s (243 k-points, 5 steps) and 10 s (540 k-points, 4 steps) on 16 vCPUs (AMD EPYC).", "Our DFT code, r²SCAN single point with band energies (9 atoms, 243 k-points, bands at 233 k-points): 7 s on 16 vCPUs (AMD EPYC).", "Our DFT code, r²SCAN single point with density of states (9 atoms, 135 k-points, 1,080-point k-mesh for the density of states): 9 s on 16 vCPUs (AMD EPYC).", "Our DFT code, r²SCAN+SOC single point with density of states (9 atoms, 135 k-points, 1,080-point k-mesh for the density of states): 23 s on 16 vCPUs (AMD EPYC).", "Together these used 21 vCPU-minutes."]}}